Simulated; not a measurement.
{"formula": "BiIn3Te6", "space_group": "P2_1/m", "property": "point defect", "of": {"defect": "Bi vacancy"}, "method": {"name": "r²SCAN+rVV10 supercell at one k-point, searched from several starting structures in PBEsol, corrected for its size, and set against HSE06's band edges", "program": "VASP 6.6.1, with our DFT code for the band edges and the permittivity, and pydefect 0.10.1 for the correction", "known_error": "This sort of defect wasn't checked systematically, but donors' levels deeper than 0.1 eV were 0.4 eV from measured ones on average, and anion vacancies' 0.6 eV; formation energies were 0.5 eV off for Schottky and Frenkel pairs, nearly all in halides, and a like calculation of neutral oxygen vacancies was 0.8 eV off; those tests had no host whose gap r²SCAN closes."}, "notes": ["The remaining notes are on the crystal's structure and ground state.", "Without spin–orbit coupling, the gap in r²SCAN+rVV10 of a compound of Pb, Bi or Po can be far wider than the real one, as it is in PbTe and Bi₂Te₃."], "caution": "Some of these results are doubtful; see the notes after them.", "values": {"stable_charges": null, "transition_levels": null, "formation_energy_with_fermi_level_at_valence_band_top_eV": null, "formation_energy_with_fermi_level_in_mid_gap_eV": null}, "structure": {"cell": {"a": 12.458, "b": 4.265, "c": 13.889, "beta": 116.92}, "sites": [["Bi", "2e", 0.2268, 0.25, 0.2398], ["In", "2e", 0.2086, 0.25, 0.9373], ["In", "2e", 0.4576, 0.25, 0.6641], ["In", "2e", 0.8454, 0.25, 0.3108], ["Te", "2e", 0.0066, 0.25, 0.7225], ["Te", "2e", 0.2067, 0.25, 0.5665], ["Te", "2e", 0.4352, 0.25, 0.1875], ["Te", "2e", 0.6366, 0.25, 0.5903], ["Te", "2e", 0.6503, 0.25, 0.1016], ["Te", "2e", 0.8723, 0.25, 0.961]], "relaxed_in": "r²SCAN+rVV10", "starting_structure": "a calculated one from the Alexandria database"}, "ground_state": {"method": "r²SCAN+rVV10", "program": "our DFT code", "energy_above_hull_meV_per_atom": 69, "magnetic_order": "none"}, "notes_on_the_results": {"notes": ["Charges from +1 to −3 were calculated, in a supercell of 60 atoms whose images lie 12.5 Å apart. There, at one mean-value k-point, away from Γ, VASP relaxed 28 defect structures with PBEsol, and then, with r²SCAN+rVV10, the best at each charge that the defect held. A relaxation stops, often at its first step in the second functional, once it is predicted to gain under 4 meV more in the first or 8 meV in the second, and that gain is counted. One that runs out of steps may have up to 50 meV left. The size correction (after Kumagai and Oba) uses a static permittivity of 19 to 107 by axis, from our DFT code's perturbation theory with r²SCAN. That functional gives this crystal a direct gap of only 0.51 eV, so the permittivity is a rough one, from a coarse k-mesh that avoids the points of high symmetry.", "The band edges are HSE06's, by our DFT code, 0.2 eV apart. Aligned by the mean electrostatic potential, HSE06's valence-band top lies 0.12 eV below r²SCAN+rVV10's, and its conduction-band bottom 0.07 eV above r²SCAN+rVV10's, whose gap is 0.05 eV with the supercell's settings. Spin–orbit coupling is left out, and may narrow that gap by up to about 1 eV. Unless it is said below, a deep level stays put while those edges move, so its depth changes by that edge's shift.", "The defect's levels aren't settled, since at a charge of −3 the whole cell rearranged. Started from the same rearrangement, the perfect supercell gains nothing that matters in PBEsol, so the rearrangement is the defect's own, and reaches too far for this cell.", "The study goes on without counting those runs of the defect, so none of the numbers below is settled. That leaves no calculated state at a charge of −3, though one there may be stable. It may lie far lower, so any formation energy below may be far too high, and any charge beyond those that were calculated is a guess. As the Fermi level rises through the gap, the defect's charge goes from 0 to −1. (0/−1) isn't settled: at a charge of 0, not every starting structure settled in the search for a distortion that traps its hole. It isn't known whether the defect can turn positive.", "At a charge of −1, its 5 nearest Te (at first 3.00 to 3.28 Å away) move by up to 0.5 Å outwards and 0.2 Å inwards.", "Formation energy, not settled: 0.23 eV with the Fermi level in mid-gap (0.35 eV or less at the valence-band top and 0.11 eV at the conduction-band bottom), under the conditions of growth that favour the defect most, with a chemical potential, counted from the element at 0 K, of −0.65 eV for Bi, in equilibrium with solid Bi₂Te₃ from the Materials Project, solid In₂Te₃ from our own calculations and solid In₂Te₅ from the Materials Project. Under the conditions that favour it least, it costs 0.39 eV more. These energies put the crystal 69 meV per atom above its competing phases of other formulas, so it is taken as level with them, which narrows the chemical potentials' range or fixes them.", "At a charge of −1 and −3 at least one starting structure didn't settle, or rearranged the whole cell, and is left out. At a charge of −1 or above, the vacancy's holes can bond the anions around it in many ways. So further starting structures brought those anions together, or moved one towards the empty site. The most promising new structures, if any, were also relaxed in r²SCAN+rVV10, and count where it finds them clearly lower. A still lower one isn't ruled out.", "These further numbers aren't settled. A state at a charge of −3 isn't counted, since the whole cell rearranged. If it is counted, then by r²SCAN+rVV10's own states, at +1, −1, −2 and −3, (−1/−3) lies 0.11 eV below the conduction-band bottom. With a calculated band mass of 0.4 free-electron masses, a hydrogen-like model would bind the hole at a charge of 0 by under 0.01 eV.", "The remaining notes are on the crystal's structure and ground state.", "Spin–orbit coupling takes the ground state's density of states at the Fermi level from 0.00 to 0.02 per eV per atom."]}, "run_times": {"this_property": ["Our DFT code, r²SCAN single point (20 atoms, 18 k-points): 22 s on 4 vCPUs (AMD EPYC).", "Our DFT code, r²SCAN single point (20 atoms, 70 k-points): 16 s on 16 vCPUs (AMD EPYC).", "Our DFT code, r²SCAN single point with band energies, 4 runs (20 atoms, 40 k-points): from 16 s (bands at 15 k-points) to 37 s (bands at 83 k-points) on 16 vCPUs (AMD EPYC), summing to 91 s.", "Our DFT code, HSE06 single point with band energies, 5 runs (20 atoms, 18 k-points): from 5.8 min (bands at 10 k-points) to 11 min (bands at 6 k-points) on 32 vCPUs, summing to 41 min.", "Our DFT code, r²SCAN single point with band energies (20 atoms, 48 k-points, bands at 4 k-points): 16 s on 16 vCPUs (AMD EPYC).", "Our DFT code, r²SCAN DFPT permittivity and Born charges with their ground state (20 atoms, 15 k-points): 6.9 min on 16 vCPUs (AMD EPYC).", "Our DFT code, r²SCAN DFPT Γ-point phonons with their ground state (20 atoms, 15 k-points): 40 min on 16 vCPUs (AMD EPYC).", "pydefect, finite-size charge corrections, 35 runs: 2 to 4 s each on 4 vCPUs, summing to 94 s.", "Its runs, timed or not, include those on the perfect crystal, and any on an element, but not those behind its hull of competing phases."]}}